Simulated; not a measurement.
{"formula": "C8H18Br4Si2", "space_group": "P-1", "property": "electric field gradients and quadrupole couplings", "method": {"name": "r²SCAN+rVV10", "program": "dft", "known_error": "In our tests on 74 crystals, 83 quadrupole couplings of various elements lay typically 10% from the measured ones, and within 25% four times in five, though small ones can be far off."}, "notes": ["The gradients are for atoms at rest. Vzz is the tensor's principal value of largest size. A coupling is the size of eQVzz/h, for the isotope's tabulated quadrupole moment Q (Stone, IAEA, INDC(NDS)-0833, 2021). A site's number counts its element's sites in the structure's order.", "Our tests had no ²H. Where water or a CH₃, NH₃ or NH₄ group turns, a measured coupling is an average, and can be far smaller.", "The remaining notes are on the crystal's structure and ground state.", "In a crystal of molecules, the gap in r²SCAN+rVV10 was typically 35 to 45% narrower than by G₀W₀ in our tests."], "caution": "Some of these results are doubtful; see the notes after them.", "structure": {"cell": {"a": 7.013, "b": 7.527, "c": 8.798, "alpha": 96.86, "beta": 108.42, "gamma": 113.79}, "sites": [["Si", "2i", 0.0183, 0.0277, 0.1399], ["C", "2i", 0.0667, 0.2805, 0.2573], ["C", "2i", 0.0763, 0.2718, 0.4326], ["C", "2i", 0.1276, 0.6759, 0.8349], ["C", "2i", 0.293, 0.4477, 0.2708], ["H", "2i", 0.0862, 0.8375, 0.5706], ["H", "2i", 0.1179, 0.4215, 0.504], ["H", "2i", 0.0973, 0.5302, 0.7642], ["H", "2i", 0.1379, 0.6652, 0.9597], ["H", "2i", 0.2076, 0.234, 0.5009], ["H", "2i", 0.2867, 0.4667, 0.1486], ["H", "2i", 0.2926, 0.7914, 0.8472], ["H", "2i", 0.3274, 0.5913, 0.3482], ["H", "2i", 0.4359, 0.4186, 0.3287], ["Br", "2i", 0.2996, 0.2176, 0.8641], ["Br", "2i", 0.3111, 0.9772, 0.2817]], "relaxed_in": "r²SCAN+rVV10", "starting_structure": "a measured one from the Crystallography Open Database"}, "values": {"sites": {"Si": {"Vzz_1e21_V_per_m2": -7.87, "asymmetry": 0.44}, "C1": {"Vzz_1e21_V_per_m2": -0.069, "asymmetry": 0.85}, "C2": {"Vzz_1e21_V_per_m2": 0.94, "asymmetry": 0.21}, "C3": {"Vzz_1e21_V_per_m2": 0.92, "asymmetry": 0.14}, "C4": {"Vzz_1e21_V_per_m2": 0.9, "asymmetry": 0.08}, "H1": {"Vzz_1e21_V_per_m2": 2.77, "asymmetry": 0.03, "isotope": "2H", "quadrupole_coupling_size_MHz": 0.192, "highest_NQR_line_MHz": 0.145}, "H2": {"Vzz_1e21_V_per_m2": 2.76, "asymmetry": 0.03, "isotope": "2H", "quadrupole_coupling_size_MHz": 0.19, "highest_NQR_line_MHz": 0.144}, "H3": {"Vzz_1e21_V_per_m2": 2.74, "asymmetry": 0.03, "isotope": "2H", "quadrupole_coupling_size_MHz": 0.19, "highest_NQR_line_MHz": 0.144}, "H4": {"Vzz_1e21_V_per_m2": 2.78, "asymmetry": 0.04, "isotope": "2H", "quadrupole_coupling_size_MHz": 0.192, "highest_NQR_line_MHz": 0.146}, "H5": {"Vzz_1e21_V_per_m2": 2.78, "asymmetry": 0.03, "isotope": "2H", "quadrupole_coupling_size_MHz": 0.192, "highest_NQR_line_MHz": 0.146}, "H6": {"Vzz_1e21_V_per_m2": 2.79, "asymmetry": 0.04, "isotope": "2H", "quadrupole_coupling_size_MHz": 0.193, "highest_NQR_line_MHz": 0.146}, "H7": {"Vzz_1e21_V_per_m2": 2.76, "asymmetry": 0.03, "isotope": "2H", "quadrupole_coupling_size_MHz": 0.191, "highest_NQR_line_MHz": 0.145}, "H8": {"Vzz_1e21_V_per_m2": 2.74, "asymmetry": 0.03, "isotope": "2H", "quadrupole_coupling_size_MHz": 0.189, "highest_NQR_line_MHz": 0.144}, "H9": {"Vzz_1e21_V_per_m2": 2.78, "asymmetry": 0.03, "isotope": "2H", "quadrupole_coupling_size_MHz": 0.192, "highest_NQR_line_MHz": 0.146}, "Br1": {"Vzz_1e21_V_per_m2": 43.1, "asymmetry": 0.04, "Vzz_axis": "towards a neighbouring Si", "isotope": "79Br", "quadrupole_coupling_size_MHz": 322, "highest_NQR_line_MHz": 161}, "Br2": {"Vzz_1e21_V_per_m2": 43.1, "asymmetry": 0.05, "Vzz_axis": "towards a neighbouring Si", "isotope": "79Br", "quadrupole_coupling_size_MHz": 322, "highest_NQR_line_MHz": 161}}}, "ground_state": {"method": "r²SCAN+rVV10", "program": "dft", "energy_above_hull_meV_per_atom": 43, "magnetic_order": "none"}, "notes_on_the_results": {"notes": ["By Löwdin's projections, Br1's p orbital along the axis of Vzz holds 1.48 electrons, and the two across it 1.91 each on average; Br2's p orbital along the axis of Vzz holds 1.49 electrons, and the two across it 1.91 each on average. These counts move charge from anions to cations, so they compare only between sites with like neighbours, and to about 0.03 electron. In our tests such counts followed large changes of a gradient, but not always those of about 10%.", "Where the asymmetry is near 1, Vzz's sign and axis say little."]}, "run_times": {"this_property": ["r²SCAN+rVV10 single point with electric field gradients (32 atoms, 112 k-points): 18 s on 16 vCPUs (Intel Xeon).", "r²SCAN+rVV10 single point (32 atoms, 112 k-points): 14 s on 16 vCPUs (AMD EPYC).", "Together these used 8.5 vCPU-minutes."]}}